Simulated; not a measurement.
{"formula": "Ca6PdPt5", "space_group": "Cmmm", "property": "Bader charges", "method": {"name": "r²SCAN, with Bader's analysis of the density", "program": "our DFT code", "known_error": "In our tests on over 100 crystals, our DFT code's and VASP's mean charges of an element differed by 0.01 e in the median, and by about 0.3 e at most, in perchlorates, where our DFT code's match a calculation with all the electrons."}, "notes": ["Sites are numbered by element in the order of the structure's list, and are given only where an element's atoms differ by 0.05 e or more.", "A Bader charge is not an oxidation state: in a salt it's usually smaller, and in an alloy it also counts how the atoms share the space.", "Our own script averages the atoms' charges, and gives any maximum of the density on a bond between two like atoms of a non-metal or metalloid to those atoms.", "Electrons between the atoms, as in an electride, count as an atom's unless the density has a maximum there.", "The values leave out spin–orbit coupling."], "values": {"mean_charges_e": {"Ca": 1.36, "Pd": -1.01, "Pt": -1.43}, "charges_of_unlike_sites_e": {"Pt1": -1.46, "Pt2": -1.46, "Pt3": -1.39}, "mean_basin_volumes_Å3": {"Ca": 12.6, "Pd": 26.6, "Pt": 29.7}}, "structure": {"cell": {"a": 4.902, "b": 14.711, "c": 6.959}, "sites": [["Ca", "4k", 0, 0, 0.2544], ["Ca", "8n", 0, 0.3316, 0.2518], ["Pd", "2b", 0.5, 0, 0], ["Pt", "2c", 0.5, 0, 0.5], ["Pt", "4i", 0, 0.1635, 0], ["Pt", "4j", 0, 0.1665, 0.5]], "relaxed_in": "r²SCAN", "starting_structure": "a calculated one from the Alexandria database"}, "ground_state": {"method": "r²SCAN", "program": "our DFT code", "energy_above_hull_meV_per_atom": 39, "magnetic_order": "none"}, "run_times": {"this_property": ["Our DFT code, r²SCAN single point with Bader charges (12 atoms, 360 k-points): 11 s on 16 vCPUs (AMD EPYC)."]}}